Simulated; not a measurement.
{"formula": "LiInCl4", "space_group": "C2/m", "property": "electric field gradients and quadrupole couplings", "method": {"name": "r²SCAN+rVV10", "program": "dft", "known_error": "In our tests on 74 crystals, 83 quadrupole couplings of various elements lay typically 10% from the measured ones, and within 25% four times in five, though small ones can be far off."}, "notes": ["The gradients are for atoms at rest. Vzz is the tensor's principal value of largest size. A coupling is the size of eQVzz/h, for the isotope's tabulated quadrupole moment Q (Stone, IAEA, INDC(NDS)-0833, 2021). A site's number counts its element's sites in the structure's order.", "Spin–orbit coupling is left out, which can move the gradients at and beside In. In our tests it moved some heavy elements' by next to nothing, and Bi's in Bi₂Se₃ by over half.", "The remaining notes are on the crystal's structure and ground state.", "The gap of a halide in r²SCAN+rVV10 is typically 25 to 35% too narrow, by our tests."], "caution": "The crystal's structure or ground state is in some doubt; see the notes after the results.", "structure": {"cell": {"a": 13.342, "b": 3.727, "c": 6.327, "beta": 118.89}, "sites": [["Li", "2a", 0, 0, 0], ["In", "2d", 0, 0.5, 0.5], ["Cl", "4i", 0.1252, 0, 0.4641], ["Cl", "4i", 0.3855, 0, 0.0602]], "relaxed_in": "r²SCAN+rVV10", "starting_structure": "a calculated one from the Alexandria database"}, "values": {"sites": {"Li": {"Vzz_1e21_V_per_m2": 0.055, "asymmetry": 0.21, "isotope": "7Li", "quadrupole_coupling_size_MHz": 0.053, "highest_NQR_line_MHz": 0.027}, "In": {"Vzz_1e21_V_per_m2": -11.5, "asymmetry": 0.19, "isotope": "115In", "quadrupole_coupling_size_MHz": 215, "highest_NQR_line_MHz": 35.8}, "Cl1": {"Vzz_1e21_V_per_m2": -9.5, "asymmetry": 0.34, "Vzz_axis": "towards a neighbouring Li", "isotope": "35Cl", "quadrupole_coupling_size_MHz": 18.8, "highest_NQR_line_MHz": 9.56}, "Cl2": {"Vzz_1e21_V_per_m2": 13.8, "asymmetry": 0.12, "Vzz_axis": "towards a neighbouring In", "isotope": "35Cl", "quadrupole_coupling_size_MHz": 27.3, "highest_NQR_line_MHz": 13.7}}}, "ground_state": {"method": "r²SCAN+rVV10", "program": "dft", "energy_above_hull_meV_per_atom": 8, "magnetic_order": "none"}, "notes_on_the_results": {"notes": ["By Löwdin's projections, Cl1's p orbital along the axis of Vzz holds 1.93 electrons, and the two across it 1.75 each on average; Cl2's p orbital along the axis of Vzz holds 1.67 electrons, and the two across it 1.92 each on average. These counts move charge from anions to cations, so they compare only between sites with like neighbours, and to about 0.03 electron. In our tests such counts followed large changes of a gradient, but not always those of about 10%.", "The remaining notes are on the crystal's structure and ground state.", "Learned potentials relaxed some other structures of this formula and put them higher, and DFT didn't calculate them, so one may still be lower."]}, "run_times": {"this_property": ["r²SCAN+rVV10 single point with electric field gradients (6 atoms, 288 k-points): 16 s on 4 vCPUs (Intel Xeon).", "r²SCAN+rVV10 single point (6 atoms, 288 k-points): 20 s on 4 vCPUs (Intel Xeon).", "Together these used 2.4 vCPU-minutes."]}}